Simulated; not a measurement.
{"formula": "KTlUCl6", "space_group": "P-31c", "property": "refractive index and optical absorption", "method": {"name": "r²SCAN+U by independent particles, moved to HSE06's gap, without excitons, local fields, phonons or spin–orbit coupling", "program": "dft", "known_error": "We have no test on magnets, and in our tests on 54 other crystals with direct gaps over 1.2 eV, it missed the refractive index measured below the gap by 3% on average."}, "notes": ["In a magnet one shift for all transitions is crude, and those within an ion's own shell, which colour many such crystals, are missing. With Tl and uranium, spin–orbit coupling could lower the edge by anything from almost nothing to about 1.2 eV, and no value from this spectrum is corrected for that. If p, d or f levels of Tl and uranium form a band edge, spin–orbit coupling mixes them, which can brighten a weak or forbidden transition, though not one that parity forbids, and can shrink the spread between polarisations. r²SCAN+U misplaces the f levels of uranium, so the transitions from or to them are unreliable.", "Spin–orbit coupling, which is left out, splits a partly filled f shell, and may change the gap and this spectrum markedly.", "The onsets share the error of HSE06's gap. We have no test on such magnets, and in our tests on four magnetic dioxides of actinides HSE06 missed the measured gap by 0.3 eV on average.", "The remaining notes are on the crystal's structure and ground state.", "The ground state's moments on uranium are the spins alone, without the orbital moments that spin–orbit coupling brings. The real moments on uranium, and their order, may be quite different, or they may vanish.", "In our tests on UO₂, CeO₂ and CeF₃, the gap in r²SCAN+U was about 1 to 3 eV too narrow (against the measured gaps in Chen and Kaltsoyannis, J. Phys. Chem. C 126, 11426, 2022; Lukens et al., Chemical Science, 2023; and Itoh et al., Journal of Luminescence, 2009).", "With spin–orbit coupling a gap in r²SCAN+U is usually too narrow, so it needn't be nearer the real one than the gap without.", "r²SCAN+U can choose the wrong magnetic order, or give one to a crystal that really has none."], "caution": "Some of these results are doubtful; see the notes after them.", "values": {"refractive_index_at_long_wavelengths": 1.69, "electronic_permittivity": 2.86, "refractive_index_at_589_nm": 1.72, "refractive_index_at_589_nm_by_polarisation": {"across c": 1.73, "along c": 1.71}, "birefringence_at_long_wavelengths": 0.023, "birefringence_at_589_nm": 0.026, "abbe_number": 30, "onset_of_direct_absorption_at_1_per_μm_eV": 3.25, "onset_above_band_gap_eV": 0.07, "onset_of_direct_absorption_at_10_per_μm_eV": 4.53, "direct_absorption_at_589_nm_per_μm": 0, "efficiency_of_an_ideal_solar_cell_0.5_μm_thick_by_direct_absorption_percent": 0.7}, "structure": {"cell": {"a": 7.672, "c": 12.493}, "sites": [["K", "2c", "1/3", "2/3", 0.25], ["Tl", "2b", 0, 0, 0], ["U", "2d", "2/3", "1/3", 0.25], ["Cl", "12i", 0.049, 0.387, 0.6288]], "relaxed_in": "r²SCAN+U (U = 1 eV on uranium)", "starting_structure": "a calculated one from the Alexandria database"}, "ground_state": {"method": "r²SCAN+U", "program": "dft", "energy_above_hull_meV_per_atom": 19, "magnetic_order": "ferromagnetic", "kind_of_order_is_decided_in_this_method": false}, "notes_on_the_results": {"notes": ["Every transition is moved up by 1.36 eV, which makes the least direct gap 3.24 eV, as in HSE06. The band gap in HSE06 is 3.18 eV, and without phonons nothing is absorbed between the two.", "The transition across r²SCAN+U's least direct gap, at Γ, is weak: its Kane energy 2|p|²/m is 0.04 eV, as a mean over polarisations (0.06 across c and 0.00 along c). That is summed over the 4 transitions within about 0.03 eV of the lowest. The first transition at that point whose mean Kane energy is 1 eV or more lies 2.35 eV higher.", "Some polarisation reaches 1 per μm at 3.24 eV, but from 3.30 to 4.38 eV none does, and only at 4.39 eV do they all. By axis, it is first reached at 3.24 eV across c and 4.39 eV along c. In between, the strongest absorption falls back to 0.00 per μm, at 3.63 eV.", "Up to 10 eV, the mean ε₂, smoothed by 0.1 eV, has peaks of 0.42 at 4.5 eV, 1.7 at 5.8 eV, 2.2 at 6.8 eV and 5.4 at 8.0 eV.", "Sunlight (AM1.5G) offers 1.1 mA/cm² above the band gap of 3.18 eV, of which a film 500 nm thick on a mirror, with no reflection at its front, absorbs 0.3 by direct transitions. With only the radiative loss of a perfect absorber with that gap, a film's efficiency would be 0.7%.", "A weaker band lies below the main absorption, and the onset at 1 per μm may be either's.", "The remaining notes are on the crystal's structure and ground state.", "The magnetic order is undecided, since the lowest states are too close to rank with confidence. The spins lie 7.7 Å or more apart and hardly couple, so they would be paramagnetic at all but the lowest temperatures.", "The gap depends on the order: in r²SCAN+U and on the same k-points, another state, with opposed spins and no net moment, has a gap that is 0.07 eV wider."]}, "run_times": {"this_property": ["HSE06 single point with band energies (18 atoms, 18 k-points, bands at 2 k-points, spin-polarised): 5.8 min on 16 vCPUs (Intel Xeon).", "HSE06 single point with band energies (18 atoms, 18 k-points, bands at 2 k-points, spin-polarised): 2.2 min on 32 vCPUs (Intel Xeon).", "PBEsol+U single point, 2 runs (18 atoms, 2×2×2 k-mesh, spin-polarised): 27 to 31 s each on 4 vCPUs (Intel Xeon).", "PBEsol+U search for the lowest filling of the orbitals (18 atoms, 2×2×2 k-mesh, spin-polarised, light settings): 2.1 min on 4 vCPUs (Intel Xeon).", "r²SCAN+U single point with independent-particle optics, 2 runs (18 atoms, 75 k-points, spin-polarised): 83 s (1 k-point for the optics, 61 empty bands) and 14 min (132 empty bands, k·p interpolation between the k-points) on 16 vCPUs (Intel Xeon).", "Together these used 7.1 vCPU-hours."]}}